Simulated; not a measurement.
{"formula": "CaLa3Y2Se6", "space_group": "C2/m", "property": "optical response and colour of a metal", "method": {"name": "r²SCAN+rVV10", "program": "dft", "known_error": "In our tests on 21 metals, its reflectance near 633 nm missed the measured one by 4 percentage points in the median, but by 19 to 28 in copper, TiN and AuAl₂, and in an earlier test by 38 in VN."}, "notes": ["The spectrum is that of independent particles, without local fields or spin–orbit coupling. The free electrons' damping isn't calculated, but taken as 0.1 eV. The transitions between bands are smeared by 0.1 eV, and their lifetimes, which would smooth peaks and dips, are left out.", "A reflectance is a flat surface's at normal incidence, and the colour is that of its mirror reflection in daylight. They and ε are means over polarisations. The film is free-standing and has that mean ε, and the sunlight is AM1.5G. The sphere is far smaller than the wavelength, and a value for a range is a mean over photon energy. The dip is the lowest clear local minimum from 390 to 750 nm, and its place is only rough.", "r²SCAN+rVV10 misplaces the f levels of La, so the transitions from or to them are unreliable.", "The lowest plasmon is taken as the first energy at which ε₁ rises through zero with an ε₂ under 2, or under 5 if that zero is sharp. The strongest peak of energy loss can lie far higher. Over 8 eV ε₁ often grazes zero, so the plasmon can be many eV wide, and another zero could have counted. Its energy hasn't been tested against measurement."], "values": {"unscreened_plasma_energy_of_free_electrons_eV": 4.04, "least_unscreened_plasma_energy_over_polarisations_eV": 3.81, "polarisation_of_plasmon_and_onset": "in the direction in which the crystal conducts best", "lowest_plasmon_eV": 11.46, "interband_onset_eV": null, "reflectance_percent": {"450 nm": 9, "550 nm": 27, "633 nm": 34, "650 nm": 39}, "permittivity_at_633_nm": {"ε1": -0.96, "ε2": 3.1}, "dip_in_reflectance": {"wavelength_nm": 420, "reflectance_percent": 7}, "interband_ε2": {"0.5 eV": 43, "0.75 eV": 9.5, "1 eV": 3.7, "1.25 eV": 2.2, "1.5 eV": 1.8, "2 eV": 3.0, "3 eV": 1.2, "5 eV": 6.5}, "plasmonic_quality_−ε1/ε2_at_633_nm": 0.31, "colour_CIELAB": {"L*": 59, "a*": 0, "b*": 34, "C*": 34}, "sunlight_absorbed_by_an_opaque_piece_percent": 44, "daylight_through_a_10_nm_film_percent": 73, "width_of_hyperbolic_range_eV": 0.0, "absorption_of_a_small_sphere_in_water_um2_per_um3": {"400 to 700 nm": 31, "700 to 1350 nm": 22}, "mean_interband_ε2_from_800_to_2500_nm": 7.8}, "structure": {"cell": {"a": 7.215, "b": 12.509, "c": 7.338, "beta": 109.17}, "sites": [["Ca", "2a", 0, 0, 0], ["La", "2d", 0, 0.5, 0.5], ["La", "4h", 0, 0.1649, 0.5], ["Y", "4g", 0, 0.3329, 0], ["Se", "4i", 0.2581, 0, 0.7707], ["Se", "8j", 0.2447, 0.1673, 0.2322]], "relaxed_in": "r²SCAN+rVV10", "starting_structure": "a calculated one from the Alexandria database"}, "ground_state": {"method": "r²SCAN+rVV10", "program": "dft", "energy_above_hull_meV_per_atom": 17, "magnetic_order": "none"}, "notes_on_the_results": {"notes": ["The free electrons' plasma energy is 4.04 eV (4.3 at 42° from a, 4.0 along b and 3.8 at 23° from c). The plasmon is given for light polarised in the direction in which the crystal conducts best. That polarisation's ε₁ first rises through zero at 2.35 eV, but with an ε₂ of 2.8 that is too damped to count as a plasmon. With such a loss a zero counts only if its width is under a fifth of its energy, and this one's width is 2.32 eV. The lowest zero that is sharp, or has little loss, is the plasmon at 11.46 eV.", "Up to 8 eV, the mean ε₂ of the transitions between bands has local peaks of 3.1 at 2.1 eV and 8.4 at 5.9 eV. For light polarised in the direction in which the crystal conducts best, the ε₂ of the transitions between bands is already over 1 at 0.3 eV, the lowest energy that is looked at, so no onset is given. A clear window, in which it stays under 1 just above the plasmon, is looked for only where the plasmon lies under 5 eV.", "Between 0.5 and 5 eV, a small sphere of it in water absorbs with its most prominent peak at 1.74 eV, where its cross-section for each volume is 83 μm² per μm³ and ε is −3.6 + 1.5i for the polarisation that absorbs most. The sphere's plasmon needs ε₁ near −3.5 and a small ε₂.", "From 2.07 eV to 2.50 eV, ε₁ is negative for one polarisation and positive for another, and that is the widest of several such stretches. But to count as hyperbolic it has to be larger in size than ε₂ in both, and no such range is 0.05 eV wide. Within that stretch it comes nearest at 2.29 eV, where ε is −0.72 + 3.2i along a and 0.56 + 2.5i perpendicular to the ab plane."]}, "run_times": {"this_property": ["r²SCAN+rVV10 single point with independent-particle optics (12 atoms, 192 k-points, 221 bands, k·p interpolation between the k-points): 2.1 min on 16 vCPUs (AMD EPYC)."]}}